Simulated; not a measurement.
{"formula": "SbOF", "space_group": "P2_1/c", "property": "spin–orbit splittings at the band edges", "method": {"name": "r²SCAN with spin–orbit coupling", "program": "dft", "known_error": "In our tests on 11 semiconductors with no atom heavier than tellurium, r²SCAN's split-off energies were typically 5% under the measured ones (in Carrier and Wei, arXiv:cond-mat/0403409), while its gaps are usually too narrow, and its spin splittings have had only one test against measurement (Sakano et al., arXiv:1205.3005)."}, "notes": ["The bands, and so the gap, were made self-consistent with spin–orbit coupling, with no atom moved.", "The crystal has an inversion, which with time reversal keeps every level twofold, so no band's spins are split.", "Coordinates of k are in the reciprocal axes of the conventional cell.", "The remaining notes are on the crystal's structure and ground state.", "The gap in r²SCAN+rVV10 is typically 20 to 30% too narrow, by our tests."], "caution": "The crystal's structure or ground state is in some doubt; see the notes after the results.", "structure": {"cell": {"a": 6.433, "b": 4.58, "c": 6.356, "beta": 103.05}, "sites": [["Sb", "4e", 0.2162, 0.0648, 0.1959], ["O", "4e", 0.033, 0.2088, 0.8774], ["F", "4e", 0.3175, 0.7135, 0.9695]], "relaxed_in": "r²SCAN+rVV10", "starting_structure": "a calculated one from the Alexandria database"}, "values": {"r²SCAN_gap_without_the_coupling_eV": 3.76, "r²SCAN_gap_with_the_coupling_eV": 3.69, "valence_top_at": "near k = (0.38, 0, 0.04)", "conduction_bottom_at": "near k = (0.24, 0.2, −0.03)", "valence_spin_splitting_meV": 0, "valence_spin_splitting_coefficient_α_eV_Å": 0, "conduction_spin_splitting_meV": 0, "conduction_spin_splitting_coefficient_α_eV_Å": 0}, "ground_state": {"method": "r²SCAN+rVV10", "program": "dft", "energy_above_hull_meV_per_atom": 25, "magnetic_order": "none"}, "notes_on_the_results": {"notes": ["Without the coupling, neither edge is a threefold level that lies clear of the other bands, so no split-off energy is given.", "The remaining notes are on the crystal's structure and ground state.", "The crystal lies 25 meV per atom above another structure of this formula, a measured one (COD 1528321) in space group Pnma, whose strongest bonds, judged by their lengths, form chains."]}, "run_times": {"this_property": ["r²SCAN single point, 2 runs (12 atoms): 8 s (54 k-points) and 21 s (200 k-points) on 4 vCPUs (Intel Xeon).", "r²SCAN single point with band energies (12 atoms, 54 k-points, bands at 112 k-points): 6 s on 16 vCPUs (Intel Xeon).", "r²SCAN single point with band energies, 2 runs (12 atoms, 54 k-points): 17 s (bands at 43 k-points) and 17 s (bands at 45 k-points) on 4 vCPUs (Intel Xeon).", "r²SCAN+SOC single point with band energies (12 atoms, 54 k-points, with a search for the band edges over many further k-points): 11 s on 16 vCPUs (Intel Xeon).", "Together these used 8.7 vCPU-minutes."]}}